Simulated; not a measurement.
{"formula": "CoPO4", "space_group": "Pnma", "property": "band gap", "method": {"name": "HSE06, without phonons or spin–orbit coupling", "program": "dft", "known_error": "In our tests on 44 magnetic insulators of 3d metals, HSE06 missed the measured gap, mostly an edge of absorption, by 0.7 eV on average, and was usually too wide."}, "notes": ["Excitations within a partly filled d shell can absorb light far below this gap.", "Coordinates of k are in the reciprocal axes of the conventional cell.", "The remaining notes are on the crystal's structure and ground state.", "r²SCAN+U can choose the wrong magnetic order, or give one to a crystal that really has none."], "values": {"band_gap_eV": 2.91, "gap_type": "indirect, but nearly direct", "valence_top_at": "zone-boundary point k = (0.5, 0, 0.5)", "conduction_bottom_at": "zone-boundary point k = (0, 0, 0.5)", "least_direct_gap_eV": 2.94, "least_direct_gap_at": "zone-boundary point k = (0, 0, 0.5)", "sizes_of_the_largest_moments_within_atomic_spheres_μB": {"Co": 3.06, "O": 0.14}}, "measured": ["Measured: ordered moment 3.1 μB (for Co, neutron powder diffraction)."], "structure": {"cell": {"a": 9.592, "b": 5.819, "c": 4.8}, "sites": [["Co", "4c", 0.2312, 0.25, 0.0508], ["P", "4c", 0.4079, 0.25, 0.6133], ["O", "4c", 0.066, 0.25, 0.8465], ["O", "4c", 0.3781, 0.25, 0.301], ["O", "8d", 0.161, 0.5434, 0.2651]], "relaxed_in": "r²SCAN+U (U = 2.3 eV on Co)", "starting_structure": "a calculated one from the Materials Project"}, "ground_state": {"method": "r²SCAN+U", "program": "dft", "energy_above_hull_meV_per_atom": 53, "band_gap_eV": 1.62, "magnetic_order": "antiferromagnetic", "kind_of_order_is_decided_in_this_method": false}, "notes_on_the_results": {"notes": ["The remaining notes are on the crystal's structure and ground state.", "Another structure of this formula, one from the Materials Project in space group Cmcm, lies 38 meV per atom below the crystal."]}, "run_times": {"this_property": ["HSE06 single point with band energies (24 atoms, 32 k-points, bands at 1 k-point, spin-polarised): 80 s on 16 vCPUs (AMD EPYC)."]}}